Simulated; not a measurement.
{"formula": "BaO2", "space_group": "I4/mmm", "property": "band gap under pressure", "method": {"name": "r²SCAN, from cells of slightly less and more volume with the shape and atoms relaxed, at 0 K", "program": "dft", "known_error": "In our tests of r²SCAN on nine mostly stiff crystals without moments, the gap's dE/d ln V was on average 1.0 eV from the measured one and its dE/dP 7 meV per GPa, though a soft crystal's error per GPa can be many times that."}, "notes": ["The remaining notes are on the crystal's structure and ground state.", "The gap in r²SCAN is typically 20 to 30% too narrow, by our tests."], "caution": "Some of these results are doubtful; see the notes after them.", "values": {"gap_slope_with_pressure_meV_per_GPa": -0.8, "gap_slope_with_log_volume_eV": 0.06, "least_direct_gap_slope_with_log_volume_eV": 0.06, "hydrostatic_bulk_modulus_GPa": 77.1}, "measured": ["Measured: bulk modulus 105 GPa."], "structure": {"cell": {"a": 3.81, "c": 6.858}, "sites": [["Ba", "2a", 0, 0, 0], ["O", "4e", 0, 0, 0.3921]], "relaxed_in": "r²SCAN", "starting_structure": "a measured one from the Crystallography Open Database"}, "ground_state": {"method": "r²SCAN", "program": "dft", "energy_above_hull_meV_per_atom": 0, "band_gap_eV": 2.69, "magnetic_order": "none"}, "notes_on_the_results": {"notes": ["With 2% less and more volume (steps of 0.02 in ln V), and the shape and atoms relaxed, the pressure changes by +1.62 and −1.47 GPa, which is a bulk modulus of 77.1 GPa. Each 1% of volume changes a by 0.30% and c by 0.40%.", "The r²SCAN gap changes by −2 meV when squeezed and by 0 meV when stretched, so dE/d ln V is 0.06 eV and dE/dP is −0.8 meV per GPa. The two sides differ, so that slope is rough.", "The gap stays direct, so the least direct gap has nearly the same slope.", "A slope of under 1 eV in the volume is within the method's error, so even its sign is unsure.", "The remaining notes are on the crystal's structure and ground state.", "Learned potentials relaxed some other structures of this formula and put them higher, and DFT didn't calculate them, so one may still be lower."]}, "run_times": {"this_property": ["r²SCAN relaxation in a fixed cell, 5 runs (3 atoms, 800 k-points): from 3 s (1 step) to 5 s (4 steps) on 4 vCPUs (AMD EPYC), summing to 19 s.", "r²SCAN single point with band energies, 3 runs (3 atoms, 200 k-points, bands at 61 k-points): 1 to 3 s each on 4 vCPUs (AMD EPYC), summing to 6 s.", "Together these used 1.7 vCPU-minutes."]}}